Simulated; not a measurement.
{"formula": "Y4InSnO", "space_group": "Cmcm", "property": "Mössbauer parameters", "of": {"nucleus": "119Sn"}, "method": {"name": "r²SCAN", "program": "dft", "known_error": "In our tests its isomer shifts missed 27 measured ones by 0.12 mm/s on average, and its splittings were typically a quarter off, and too large for tin(II)."}, "notes": ["The parameters are for atoms at rest. Velocities are for the γ ray of 23.87 keV. The splitting has the sign of eQVzz, for the excited level's tabulated quadrupole moment Q of −132 mb (Stone, IAEA, INDC(NDS)-0833, 2021).", "The hyperfine field rests on the calculated magnetic order, leaves out its orbital and dipolar parts, and isn't given as a value. At Sb in Pd₂MnSb it was 15% too large (Phys. Rev. C 13, OSTI 7362589).", "The isomer shift is against CaSnO₃ or SnO₂, from the density at the nucleus by a straight line that is fitted to the measured shifts of 27 sites. How well it ranks similar crystals hasn't been tested.", "Spin–orbit coupling is left out, which can move the gradients at and beside In and Sn. In our tests it moved some heavy elements' by next to nothing, and Bi's in Bi₂Se₃ by over half.", "The gradients are those of the magnetic state, whose order, uneven filling of the orbitals or slight distortion can give a site a gradient or an asymmetry that the structure's symmetry forbids."], "caution": "The crystal's structure or ground state is in some doubt; see the notes after the results.", "values": {"sites": {"Sn": {"isomer_shift_mm_per_s": 1.73, "quadrupole_splitting_mm_per_s": -0.33, "Vzz_1e21_V_per_m2": 3.79, "asymmetry": 0.59, "Vzz_axis": "along a (towards a neighbouring Y)", "contact_hyperfine_field_T": null}}}, "structure": {"cell": {"a": 6.465, "b": 16.845, "c": 6.459}, "sites": [["Y", "4c", 0, 0.0705, 0.25], ["Y", "4c", 0, 0.4182, 0.25], ["Y", "8d", 0.25, 0.25, 0], ["In", "4c", 0, 0.8862, 0.25], ["Sn", "4c", 0, 0.611, 0.25], ["O", "4c", 0, 0.2696, 0.25]], "relaxed_in": "r²SCAN", "starting_structure": "a calculated one from the Alexandria database"}, "ground_state": {"method": "r²SCAN", "program": "dft", "energy_above_hull_meV_per_atom": 76, "magnetic_order": "ferromagnetic"}, "notes_on_the_results": {"notes": ["At Sn the calculation gives a contact hyperfine field of −5.4 T, counted as positive along the crystal's net spin moment.", "By Löwdin's projections, Sn's valence shell holds 1.37 s and 3.39 p electrons, of which the p orbital along the axis of Vzz holds 1.10 electrons, and the two across it 1.14 each on average. These counts move charge from anions to cations, so they compare only between sites with like neighbours, and to about 0.03 electron. In our tests an imbalance of under 0.2 electron followed the gradient poorly. In a few test crystals an s electron was worth about +3.6 mm/s of shift, and a p electron −0.4.", "The remaining notes are on the crystal's structure and ground state.", "DFT often gives a metal weak moments that the real one lacks, so this one's may not be real."]}, "run_times": {"this_property": ["r²SCAN single point with electric field gradients, 2 runs (14 atoms, spin-polarised): 74 s (256 k-points) and 3.7 min (576 k-points) on 16 vCPUs (Intel Xeon).", "r²SCAN single point (14 atoms, 256 k-points, spin-polarised): 2.4 min on 16 vCPUs (Intel Xeon).", "Together these used 1.9 vCPU-hours."]}}